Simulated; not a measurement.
{"formula": "Ti3O3N2", "space_group": "Cm", "property": "second-order optical susceptibility", "method": {"name": "r²SCAN perturbation theory to third order, for the electrons at low frequency with the ions held", "program": "The DFT code, with our own scripts for the figures over directions", "known_error": "In our tests on 17 crystals with gaps over 1.5 eV in r²SCAN, a main entry was typically 15% from the one measured with infrared light and at worst 3 times it, in NaNO₂, and small entries were far rougher."}, "notes": ["The response has local fields but no excitons, and keeps r²SCAN's own gap, which is about 2.1 eV on its k-mesh, though a mesh can miss the band edges.", "d is half of χ⁽²⁾, in Voigt's notation with x, y and z along a, b and c. Symmetry, and Kleinman's at low frequency, gives the entries that aren't listed, and all change sign in the inverted crystal.", "A powder's d is Kurtz and Perry's root mean square over orientations, which ignores phase matching. The largest d is a size, without its sign.", "The remaining notes are on the crystal's structure and ground state.", "The gap in r²SCAN is typically 20 to 30% too narrow, by our tests."], "caution": "The crystal's structure or ground state is in some doubt; see the notes after the results.", "values": {"powder_d_pm_per_V": 12.8, "largest_d_with_pump_and_harmonic_polarised_alike_pm_per_V": 16.3, "light_polarised_for_that_d": "at θ = 72° from z and φ = 64° from x", "d_pm_per_V": {"d13": 13.5, "d32": -11.9, "d12": -10.5, "d33": 2.91, "d31": -1.41, "d11": -1.3}, "refractive_indices_for_light_polarised": {"at θ = 57° from z and φ = 0° from x": 2.651, "at θ = 33° from z and φ = 180° from x": 2.799, "along b": 2.861}, "miller_ratio_pm_per_V": 0.043}, "structure": {"cell": {"a": 9.812, "b": 3.777, "c": 9.899, "beta": 90.57}, "sites": [["Ti", "2a", 0, 0, 0], ["Ti", "2a", 0.0079, 0, 0.3932], ["Ti", "2a", 0.0652, 0, 0.6951], ["Ti", "2a", 0.675, 0, 0.1936], ["Ti", "2a", 0.7204, 0, 0.4966], ["Ti", "2a", 0.73, 0, 0.8882], ["O", "2a", 0.1121, 0, 0.1842], ["O", "2a", 0.5503, 0, 0.0184], ["O", "2a", 0.6155, 0, 0.6898], ["O", "2a", 0.8186, 0, 0.3256], ["O", "2a", 0.909, 0, 0.8215], ["O", "2a", 0.9099, 0, 0.559], ["N", "2a", 0.1694, 0, 0.8663], ["N", "2a", 0.1708, 0, 0.5209], ["N", "2a", 0.5591, 0, 0.3649], ["N", "2a", 0.8192, 0, 0.0599]], "relaxed_in": "r²SCAN", "starting_structure": "a calculated one from the Alexandria database"}, "ground_state": {"method": "r²SCAN", "program": "dft", "energy_above_hull_meV_per_atom": 36, "magnetic_order": "none"}, "notes_on_the_results": {"notes": ["Miller's ratio is the powder's d over the cube of the mean linear susceptibility. The run bounds its own numerical error at 0.03 pm/V in an entry of d.", "The remaining notes are on the crystal's structure and ground state.", "Another structure of this formula, one from the Materials Project in space group Cm too but with its atoms arranged differently, lies 26 meV per atom below the crystal."]}, "run_times": {"this_property": ["r²SCAN DFPT Raman tensors and χ⁽²⁾ with their ground state (16 atoms, 108 k-points, 324-point k-mesh for the density and further k-points of its own for the field's response): 3.4 min on 16 vCPUs (Intel Xeon)."]}}